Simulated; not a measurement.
{"film": "amorphous In–Ga–Zn oxide (In:Ga:Zn = 5:1:3)", "defect": "an added H₂ molecule", "method": "Plane-wave PAW DFT in our DFT code, at the one k-point (¼, ¼, ¼) and at the film's own fixed lattice. r²SCAN found the structures, with the middle of a smooth cutoff at 330 eV in the searches and then at 540 eV. HSE06, DD-PBE0 and HISS are single points at those structures, at 510 eV. DD-PBE0 has 1/ε∞ = 0.255 of exact exchange, by the film's calculated ε∞, and HISS is a double range-separated hybrid. An even number of electrons was relaxed without spin, and then tested for a lower magnetic state in r²SCAN, but in the hybrids only at saddles with a narrow gap. \"HSE06, relaxed\" is no single point, but has each structure converged again in HSE06. At each charge DFT relaxed starting structures about the site, and for a full shell that stayed there a learned potential proposed more. The lowest form at the site was taken, which needn't be the lowest in the cell. Where hops were searched, it then settled, step by step, into any lower minimum that it reaches with its electrons kept, either over less than 0.2 eV or, if that minimum is no hop away, by a way no higher than its lowest hop. Values are for the settled form unless they say otherwise. Only intact H₂ was searched, and a split pair may lie lower. Its turning is treated as a harmonic vibration, which is crude in a wide void. A formation energy has the Fermi level at the conduction edge, counts O from ½O₂ and H from ½H₂ at rest, and has Kumagai and Oba's correction for a charge's images. A level (q/q′) is the Fermi level at which those charges tie. Levels are counted from the same method's conduction edge in the perfect cell, with its atoms at rest, so a negative one is in the gap and a positive one in the band. A hop moves an O or H by over 1.5 Å to another site, or changes what an H is bonded to. It keeps any trapped electrons at every minimum and saddle on its way, and in r²SCAN has a barrier back of at least 0.15 eV. Its barrier is r²SCAN's highest saddle over the start, with no zero-point energy or correction for images. Where it has several, those within 0.1 eV of that one were tested too, and some lower ones, as where its prefactor is large. Its rate adds the waiting time over any of them that lengthens the wait by a quarter or more in some method. An untested one may still be the slowest. A rate is along that one way, and counts no time in any minimum but the start. A hop's end may fall further. A single hop may be undone, so these aren't the activation energies of diffusion. Rates are from harmonic transition-state theory with quantum modes and no thermal expansion, times Skodje and Truhlar's tunnelling factor for a parabolic barrier. A prefactor is one saddle's rate divided by exp(−barrier/kT), so it includes the zero-point energy, which the barrier leaves out. Every method's rate has r²SCAN's prefactor, in which any other mode within 15 cm⁻¹ of zero counts as 15. A site that has no such form, as one that traps nothing, has no value. A hop is a site's lowest of its sort in r²SCAN, even where the defect would sooner ionise. A site has no value where none of that sort was converged, and may have none where its search suggests a lower one, so those that have one needn't be typical. Nor has it one in a method in which the hop is shallow, with a filled level at its start or a counted saddle over the conduction edge or within 0.3 eV of it. Two sites of a cell that give the same values, as where they lead to one form, count once. Each quantity is over the sites that have it in all the methods shown, and a method that lacks over a fifth of its sites isn't shown. Sites are grouped by the metals about the vacant site, the hydroxyl's O or the hydride, and for a level about the O that was taken out.", "film's_making": "The film is modelled by 6 cubic, periodic and stoichiometric cells of 168 atoms, with no surface and no hydrogen of their own. A learned potential cooled each from a melt, at 10 K/ps from 1,900 to 700 K, at no pressure. 2 more of this film's cells were dropped for beginning to crystallise. r²SCAN relaxed the cells to zero pressure, though a cube keeps a shear stress of about 1 GPa, and aged them: it put a vacancy (neutral, and +2) or a proton at each O, or a hydride beside each metal atom, relaxed, undid that and relaxed again, and kept any form that was over 0.04 eV lower with no O–O or metal–metal bond. A wider search can still find lower ones. A sputtered or ALD film isn't made so, and its structure may differ.", "known_errors": {"levels": "At 34 sites r²SCAN's search was repeated with twice the effort and another seed. Of their 60 forms, 49 kept their energy within 0.05 eV. Seven came out lower, by up to 0.4 eV (about 30% of r²SCAN's gap), and four higher, by up to 0.75. Forms in five compositions were relaxed again in cells eight times as large, in r²SCAN at the lower cutoff and with no new search. Some bare vacancies then gave their electrons to the band, and fell by 0.4 to 1.5 eV (30% of r²SCAN's gap or more), so the small cell can hold forms that a film wouldn't. They were all three neutral ones whose filled level lay within 0.3 eV of the conduction edge, three of 13 from there to 0.7, and seven of nine at +1 within 0.6, but none of 13 deeper forms. With electrons kept at the defect, 39 levels moved by 0.05 eV (root mean square; 4% of that gap), and 81 formation energies by 0.06, but 20 others, in which more than five atoms move over 0.5 Å, by 0.18 (15%). At the same structures, 16 r²SCAN levels differed in VASP by 0.04 eV, and 40 formation energies by 0.07 (root mean squares; 3 and 5% of the gap). From each method's conduction edge, 29 levels lay on average 0.57 eV higher in r²SCAN than in the RPA with G₀W₀'s edge, and 0.40 higher in HSE06 (19 and 14% of G₀W₀'s gap). DD-PBE0's and HISS's differed from the RPA's by 2 and 5% of it (root mean squares), though their gaps are 17% wider.", "hops": "At 34 sites r²SCAN's search was repeated with twice the effort and another seed. Of their 50 lowest barriers, 37 stayed within 0.05 eV. The rest moved by a median of 24%, and three several-fold, mostly as the defect began in another form. At the full cutoff and with opposite finite differences, 12 hops' r²SCAN prefactors moved by 0.08 of a decade (root mean square; 20%), but the harmonic approximation itself wasn't tested. Converged again in cells eight times as large, in r²SCAN at the lower cutoff, 61 barriers moved by 0.10 eV (root mean square; 12% of their mean), and most where the defect rearranges the film widely. Nine more had saddles whose filled level lay over r²SCAN's conduction edge or within 0.3 eV of it, and at least four of those ionised. Even with their electrons kept at the defect, the nine fell by 25% on average (17% in HSE06 at those structures), and two by over 75%. At the same structures, 31 r²SCAN barriers differed in VASP by 0.05 eV (root mean square; 6%). Against the RPA at the same structures, 36 barriers of defects with H were on average 12% lower in r²SCAN, and 7 to 8% in HSE06 and DD-PBE0, while HISS's scattered by 12%. For 24 of bare vacancies, the root mean square difference was 5% in HSE06 and DD-PBE0, 10% in r²SCAN and 14% in HISS."}, "lab_check": {"levels": "We found no measured energy of H₂ in such a film, so that is unchecked. In crystalline ZnO, r²SCAN's harmonic H–H stretch was 1.4% under the one that measured lines imply.", "hops": "We found no measured barrier or rate that is known to be this defect's, so these values are unchecked. Models of films' anneals and transistors' drift that were built on like calculations have missed their tests against measurements."}, "density_g/cm³": 6.31, "sites": "6 in 6 cells, each chosen beside its cell's widest void", "mean_gap_eV": {"r²SCAN": 1.08, "HSE06": 2.14, "DD-PBE0": 2.88, "HISS": 3.05, "HSE06, relaxed": 2.19}, "the formation energy at charge 0, where H₂ stays whole, in eV": {"sites": 5, "mean": {"r²SCAN": 0.21, "HSE06": 0.32, "DD-PBE0": 0.31, "HISS": 0.26, "HSE06, relaxed": 0.33}, "standard_deviation": {"r²SCAN": 0.15, "HSE06": 0.15, "DD-PBE0": 0.15, "HISS": 0.16, "HSE06, relaxed": 0.16}, "least": {"r²SCAN": 0.03, "HSE06": 0.13, "DD-PBE0": 0.12, "HISS": 0.06, "HSE06, relaxed": 0.13}, "most": {"r²SCAN": 0.38, "HSE06": 0.47, "DD-PBE0": 0.46, "HISS": 0.4, "HSE06, relaxed": 0.48}}, "the barrier of the lowest hop found at charge 0 (from H₂ to one H on metal and a hydroxyl), in eV": {"sites": 5, "mean": {"r²SCAN": 0.42, "HSE06": 0.43, "DD-PBE0": 0.44, "HISS": 0.55, "HSE06, relaxed": 0.43}, "standard_deviation": {"r²SCAN": 0.16, "HSE06": 0.17, "DD-PBE0": 0.17, "HISS": 0.17, "HSE06, relaxed": 0.17}, "least": {"r²SCAN": 0.28, "HSE06": 0.22, "DD-PBE0": 0.23, "HISS": 0.31, "HSE06, relaxed": 0.22}, "most": {"r²SCAN": 0.68, "HSE06": 0.68, "DD-PBE0": 0.69, "HISS": 0.77, "HSE06, relaxed": 0.67}}, "log10 of the rate per second of the lowest hop found at charge 0 (from H₂ to one H on metal and a hydroxyl), at 100 °C": {"sites": 5, "mean": {"r²SCAN": 7.5, "HSE06": 7.4, "DD-PBE0": 7.3, "HISS": 5.8, "HSE06, relaxed": 7.4}, "standard_deviation": {"r²SCAN": 2.1, "HSE06": 2.1, "DD-PBE0": 2.1, "HISS": 2.0, "HSE06, relaxed": 2.1}}, "log10 of the rate per second of the lowest hop found at charge 0 (from H₂ to one H on metal and a hydroxyl), at 250 °C": {"sites": 5, "mean": {"r²SCAN": 8.9, "HSE06": 8.8, "DD-PBE0": 8.7, "HISS": 7.6, "HSE06, relaxed": 8.8}, "standard_deviation": {"r²SCAN": 1.5, "HSE06": 1.5, "DD-PBE0": 1.5, "HISS": 1.4, "HSE06, relaxed": 1.5}}, "log10 of the rate per second of the lowest hop found at charge 0 (from H₂ to one H on metal and a hydroxyl), at 400 °C": {"sites": 5, "mean": {"r²SCAN": 9.6, "HSE06": 9.5, "DD-PBE0": 9.4, "HISS": 8.6, "HSE06, relaxed": 9.5}, "standard_deviation": {"r²SCAN": 1.2, "HSE06": 1.2, "DD-PBE0": 1.2, "HISS": 1.1, "HSE06, relaxed": 1.2}}, "the barrier of the lowest hop found at charge 0 (H₂ moves to another place), in eV": {"sites": 4, "mean": {"r²SCAN": 1.09, "HSE06": 1.07, "DD-PBE0": 1.07, "HISS": 1.09, "HSE06, relaxed": 1.06}, "standard_deviation": {"r²SCAN": 0.69, "HSE06": 0.64, "DD-PBE0": 0.64, "HISS": 0.61, "HSE06, relaxed": 0.64}, "least": {"r²SCAN": 0.48, "HSE06": 0.52, "DD-PBE0": 0.52, "HISS": 0.57, "HSE06, relaxed": 0.51}, "most": {"r²SCAN": 1.85, "HSE06": 1.8, "DD-PBE0": 1.8, "HISS": 1.82, "HSE06, relaxed": 1.8}}, "log10 of the rate per second of the lowest hop found at charge 0 (H₂ moves to another place), at 100 °C": {"sites": 4, "mean": {"r²SCAN": -2.7, "HSE06": -2.4, "DD-PBE0": -2.4, "HISS": -2.7, "HSE06, relaxed": -2.4}, "standard_deviation": {"r²SCAN": 10.2, "HSE06": 9.4, "DD-PBE0": 9.4, "HISS": 9.0, "HSE06, relaxed": 9.5}}, "log10 of the rate per second of the lowest hop found at charge 0 (H₂ moves to another place), at 250 °C": {"sites": 4, "mean": {"r²SCAN": 1.6, "HSE06": 1.8, "DD-PBE0": 1.8, "HISS": 1.6, "HSE06, relaxed": 1.8}, "standard_deviation": {"r²SCAN": 7.4, "HSE06": 6.9, "DD-PBE0": 6.9, "HISS": 6.6, "HSE06, relaxed": 6.9}}, "log10 of the rate per second of the lowest hop found at charge 0 (H₂ moves to another place), at 400 °C": {"sites": 4, "mean": {"r²SCAN": 4.0, "HSE06": 4.1, "DD-PBE0": 4.1, "HISS": 4.0, "HSE06, relaxed": 4.2}, "standard_deviation": {"r²SCAN": 5.9, "HSE06": 5.5, "DD-PBE0": 5.5, "HISS": 5.2, "HSE06, relaxed": 5.5}}}